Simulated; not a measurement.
{"formula": "PdCrS2", "space_group": "P6_3/mmc", "property": "relaxed structure and formation energy", "method": {"name": "r²SCAN", "program": "dft", "known_error": "On magnetic metals in our tests, it missed measured formation enthalpies by 0.08 eV per atom and volumes by 2% on average. Its competing phases and elements may have used any of our builds. Put on one zero, their energies agreed within 0.13 meV per atom in nine of ten, but about one magnetic run in fifty ended in another state."}, "notes": ["A learned potential took the relaxation's first steps, and DFT finished it. No distortion of lower symmetry was looked for, except any that an order of spins or orbitals brings, so the crystal may be unstable against one.", "The hull is built from a list of measured and predicted phases of these elements, in the same method. Most of those were relaxed by a learned potential and then loosely by DFT, which in a few left the potential's cell as it was.", "In our tests the cohesive energies of 22 transition metals missed by 0.4 eV per atom on average, and a compound carries its elements' errors in proportion.", "The states at the Fermi level are averaged over about 0.1 eV.", "Our list of phases has no other structure of this formula, so none was compared.", "Without a U, r²SCAN can turn an insulating sulfide or selenide with moments into a metal, as r²SCAN did GaV₄S₈ in our tests, though most such metals had no gap in HSE06 either.", "r²SCAN can give a metal moments that are too large, or that the real one lacks, and can choose the wrong order."], "caution": "Some of these results are doubtful; see the notes after them.", "structure": {"cell": {"a": 3.189, "c": 14.827}, "sites": [["Pd", "2a", 0, 0, 0], ["Cr", "2c", "1/3", "2/3", 0.25], ["S", "4e", 0, 0, 0.1536]], "relaxed_in": "r²SCAN", "before_relaxation": {"source": "a calculated one from the Alexandria database", "space_group": "P6_3/mmc", "cell": {"a": 3.052, "c": 15.114}, "sites": [["Pd", "2a", 0, 0, 0], ["Cr", "2c", "1/3", "2/3", 0.25], ["S", "4e", 0, 0, 0.1534]]}}, "values": {"formation_energy_eV_per_atom": -0.563, "energy_above_hull_meV_per_atom": 216, "cohesive_energy_eV_per_atom": 3.94, "band_gap_eV": 0.0, "states_at_fermi_level_per_eV_per_atom": 0.48, "unenhanced_sommerfeld_coefficient_mJ_per_K2_per_mol_of_atoms": 1.13, "density_g_per_cm3": 5.66, "volume_Å3_per_atom": 16.33, "magnetic_order": "antiferromagnetic", "kind_of_order_is_decided_in_this_method": true, "net_moment_μB_per_formula_unit": 0.0, "dimensions_of_bonding": 3, "is_polar": false, "nearest_neighbours_Å": {"Pd–S": 2.28, "Cr–S": 2.33}, "neighbours": {"Pd": "2 S at 2.28 Å (180° apart)", "Cr": "6 S at 2.33 Å [CrS₆ trigonal prism]", "S": "1 Pd at 2.28 Å and 3 Cr at 2.33 Å"}, "shortest_distances_of_other_pairs_Å": {"Pd–Pd": 3.19, "Cr–Cr": 3.19}, "lowest_mixture_of_other_formulas": [{"formula": "Cr2S3", "space_group": "R-3", "share_of_atoms": 0.625, "formation_energy_eV_per_atom": -1.044, "structure_is_from": "the Materials Project"}, {"formula": "Pd16S7", "space_group": "I-43m", "share_of_atoms": 0.319, "formation_energy_eV_per_atom": -0.315, "structure_is_from": "the Materials Project"}, {"formula": "PdS", "space_group": "P4_2/m", "share_of_atoms": 0.056, "formation_energy_eV_per_atom": -0.467, "structure_is_from": "the Materials Project"}], "energy_above_that_mixture_meV_per_atom": 216}, "notes_on_the_results": {"notes": ["Through its 6 S, Cr shares edges with 6 Cr. That count leaves out Pd.", "The formation energy is relative to fcc Pd (ferromagnetic in r²SCAN, unlike the real metal; the moments lower that metal by about 10 meV per Pd atom), antiferromagnetic bcc Cr and orthorhombic S₈.", "In its magnetic order, a distortion strains the crystal by up to 0.9% and shifts atoms by up to 0.03 Å, which is averaged out in the structure that is given."]}, "run_times": {"relaxation_and_ground_state": ["The learned potential PET-OMat, first guess at the structure, which DFT may not use (8 atoms): 9 s on 4 vCPUs (AMD EPYC).", "r²SCAN single point, 19 runs (8 atoms): from 8 s (128 k-points, spin-polarised) to 25 s (1,024 k-points, spin-polarised) on 4 vCPUs (AMD EPYC), summing to 4.7 min.", "r²SCAN single point, 17 runs (spin-polarised): from 8 s (16 atoms, 288 k-points, light settings) to 2.4 min (32 atoms, 144 k-points, light settings) on 16 vCPUs (AMD EPYC), summing to 7.6 min.", "r²SCAN relaxation, 5 runs (spin-polarised): from 10 s (8 atoms, 432 k-points, 6 steps) to 30 s (16 atoms, 160 k-points, 7 steps) on 16 vCPUs (AMD EPYC), summing to 84 s.", "r²SCAN single point with band energies (16 atoms, 512 k-points, bands at 190 k-points, spin-polarised): 51 s on 16 vCPUs (AMD EPYC).", "Together these used 3.0 vCPU-hours."]}}